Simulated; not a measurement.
{"formula": "Cs2HfI2Br4", "space_group": "I4/mmm", "property": "effective masses", "method": {"name": "r²SCAN+rVV10 without spin–orbit coupling or phonons, as the bare bands' conductivity masses, averaged over each edge's carriers at 300 K", "program": "The DFT code and BoltzTraP2 26.3.1", "known_error": "In our tests against HSE06 with spin–orbit coupling, r²SCAN's mean masses were 8% off for the electrons of 12 semiconductors and 13% off for the holes of nine, which were mostly too light."}, "notes": ["A carrier's mass is the harmonic mean over directions.", "The distance to the next band is the least at one k-point, among the states within 0.1 eV of the edge.", "Spin–orbit coupling on its heavy atoms can change the masses markedly.", "Spin–orbit coupling splits a degenerate valence top, and can make the holes' density-of-states mass lighter.", "Coordinates of k are in the reciprocal axes of the conventional cell.", "The remaining notes are on the crystal's structure and ground state.", "The gap of a halide in r²SCAN+rVV10 is typically 25 to 35% too narrow, by our tests.", "With spin–orbit coupling a gap in r²SCAN+rVV10 is usually too narrow, so it needn't be nearer the real one than the gap without."], "caution": "Some of these results are doubtful; see the notes after them.", "structure": {"cell": {"a": 7.854, "c": 11.019}, "sites": [["Cs", "4d", 0, 0.5, 0.25], ["Hf", "2a", 0, 0, 0], ["I", "4e", 0, 0, 0.2591], ["Br", "8h", 0.2347, 0.2347, 0]], "relaxed_in": "r²SCAN+rVV10", "starting_structure": "a calculated one from the Alexandria database"}, "values": {"electron_mass_mₑ": 1.4, "electron_masses_by_direction_mₑ": {"in the ab plane": 2.0, "along c": 0.91}, "electron_density_of_states_mass_mₑ": 4.8, "effective_density_of_conduction_states_at_300_K_per_cm3": 2.6e+20, "conduction_bottom_at": "zone-boundary point k = (0.5, 0.5, 0)", "distance_to_the_next_conduction_band_eV": 0.0, "hole_mass_mₑ": 1.3, "hole_masses_by_direction_mₑ": {"in the ab plane": 1.9, "along c": 0.78}, "hole_density_of_states_mass_mₑ": 2.8, "effective_density_of_valence_states_at_300_K_per_cm3": 1.2e+20, "valence_top_at": "Γ", "distance_to_the_next_valence_band_eV": 0.0}, "ground_state": {"method": "r²SCAN+rVV10", "program": "dft", "energy_above_hull_meV_per_atom": 7, "magnetic_order": "none"}, "notes_on_the_results": {"notes": ["Two bands meet at the valence top, to within 5 meV.", "With spin–orbit coupling the conduction bottom is at Γ, so the electrons' masses may differ from these."]}, "run_times": {"this_property": ["r²SCAN+rVV10 single point with band energies, 3 runs (9 atoms, 3×3×3 k-mesh): from 8 s (bands at 1 k-point) to 19 s (bands at 27 k-points) on 4 vCPUs (Intel Xeon), summing to 44 s.", "r²SCAN+rVV10 single point with band energies, 4 runs (9 atoms, 3×3×3 k-mesh): from 9 s (bands at 144 k-points) to 27 s (bands at 320 k-points) on 16 vCPUs, summing to 61 s.", "BoltzTraP2, band interpolation and Boltzmann transport (9 atoms, 8 bands, 425 irreducible k-points): 12 s on 4 vCPUs (AMD EPYC).", "Together these used 20 vCPU-minutes."]}}